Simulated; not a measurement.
{"formula": "TlPbAlF6", "space_group": "Imma", "property": "relaxed structure and formation energy", "method": {"name": "r²SCAN", "program": "dft", "known_error": "On oxides and halides in our tests, it missed measured formation enthalpies by 0.07 eV per atom and volumes by 1% on average. Its competing phases and elements may have used any of our builds. Put on one zero, their energies agreed within 0.13 meV per atom in nine of ten, but about one magnetic run in fifty ended in another state."}, "notes": ["A learned potential took the relaxation's first steps, and DFT finished it. No distortion of lower symmetry was looked for, except any that an order of spins or orbitals brings, so the crystal may be unstable against one.", "The values with spin–orbit coupling rest on a further run, with no atom moved. All the others leave it out. In our tests on four compounds of Pb, formation energies lay 0.12 eV per atom below measured enthalpies on average without the coupling, and 0.03 below with it.", "The hull is built from a list of measured and predicted phases of these elements, in the same method. Most of those were relaxed by a learned potential and then loosely by DFT, which in a few left the potential's cell as it was.", "Without spin–orbit coupling, which lowers free atoms of Tl, Pb, Bi and Po, the cohesive energy is too high.", "A label such as F1 counts that element's sites, in the structure's order.", "The formation energy is relative to hcp Tl, fcc Pb, fcc Al and F₂ molecules.", "Our list of phases has no other structure of this formula, so none was compared.", "Without spin–orbit coupling, the gap in r²SCAN of a halide of Tl or Pb is typically about 10% too narrow.", "With spin–orbit coupling a gap in r²SCAN is usually too narrow, so it needn't be nearer the real one than the gap without."], "values": {"formation_energy_eV_per_atom": -3.002, "energy_above_hull_meV_per_atom": 26, "cohesive_energy_eV_per_atom": 4.53, "band_gap_eV": 4.7, "gap_is_direct": true, "least_direct_gap_eV": 4.7, "density_g_per_cm3": 6.31, "volume_Å3_per_atom": 16.15, "magnetic_order": "none", "formation_energy_with_spin_orbit_eV_per_atom": -2.936, "band_gap_with_spin_orbit_eV": 4.34, "least_direct_gap_with_spin_orbit_eV": 4.34, "dimensions_of_bonding": 3, "is_polar": false, "nearest_neighbours_Å": {"Al–F": 1.79, "Pb–F": 2.41, "Tl–F": 2.76}, "neighbours": {"Tl": "9 F (1 at 2.76, 4 at 2.94 and 4 at 3.20 Å) [2 more F at 3.64 Å]", "Pb": "8 F (2 at 2.41, 4 at 2.53 and 2 at 2.87 Å)", "Al": "6 F (4 at 1.79 and 2 at 1.86 Å) [AlF₆ octahedron]", "F1": "2 Al at 1.86 Å (152° apart) and 2 Pb at 2.87 Å", "F2": "2 Pb at 2.41 Å (114° apart) and 1 Tl at 2.76 Å", "F3": "1 Al at 1.79 Å, 1 Pb at 2.53 Å (Al–F–Pb 116°) and 2 Tl at 2.94 and 3.20 Å"}, "shortest_distances_of_other_pairs_Å": {"Al–Al": 3.61, "Pb–Al": 3.68, "Tl–Al": 3.85}, "lowest_mixture_of_other_formulas": [{"formula": "Pb3Al2F12", "space_group": "P2_1/c", "share_of_atoms": 0.63, "formation_energy_eV_per_atom": -3.201, "structure_is_from": "the Materials Project"}, {"formula": "Tl3AlF6", "space_group": "Pnma", "share_of_atoms": 0.37, "formation_energy_eV_per_atom": -2.735, "structure_is_by_analogy": true}], "energy_above_that_mixture_meV_per_atom": 26}, "structure": {"cell": {"a": 7.23, "b": 8.09, "c": 9.943}, "sites": [["Tl", "4e", 0, 0.25, 0.5916], ["Pb", "4a", 0, 0, 0], ["Al", "4c", 0.25, 0.25, 0.25], ["F", "4e", 0, 0.25, 0.2046], ["F", "4e", 0, 0.25, 0.869], ["F", "16j", 0.2144, 0.0942, 0.3749]], "relaxed_in": "r²SCAN", "before_relaxation": {"source": "a calculated one from the Alexandria database", "space_group": "Imma", "cell": {"a": 7.382, "b": 8.209, "c": 10.118}, "sites": [["Tl", "4e", 0, 0.25, 0.5942], ["Pb", "4a", 0, 0, 0], ["Al", "4c", 0.25, 0.25, 0.25], ["F", "4e", 0, 0.25, 0.2102], ["F", "4e", 0, 0.25, 0.8702], ["F", "16j", 0.2197, 0.0945, 0.375]]}}, "notes_on_the_results": {"notes": ["Through its 9 F, Tl shares faces with 2 Tl, edges with 4 Pb and 2 Al, and corners with 2 Pb and 4 Al. Through its 8 F, Pb shares edges with 4 Tl, 2 Pb and 4 Al, and corners with 2 Tl. Through its 6 F, Al shares edges with 2 Tl and 4 Pb, and corners with 4 Tl and 2 Al (Al–F–Al 152°).", "No moments survive from a start with parallel spins.", "The band gap is direct, at the zone-boundary point k = (0, 0, 1). The valence bands are as high at a point near k = (0.67, 0, 0), to within 0.01 eV. Here k is in the reciprocal axes of the conventional cell."]}, "run_times": {"relaxation_and_ground_state": ["The learned potential PET-MAD, first guess at the structure, which DFT may not use (18 atoms): 13 s on 4 vCPUs (AMD EPYC).", "r²SCAN single point, 2 runs (18 atoms): 11 s (3×3×3 k-mesh) and 35 s (45 k-points, spin-polarised) on 4 vCPUs (Intel Xeon).", "r²SCAN relaxation, 2 runs (18 atoms): 5 s (5×5×5 k-mesh, 2 steps) and 12 s (45 k-points, 7 steps) on 16 vCPUs.", "r²SCAN single point with band energies (18 atoms, 45 k-points, bands at 56 k-points): 5 s on 16 vCPUs (AMD EPYC).", "r²SCAN single point with band energies (18 atoms, 45 k-points, bands at 11 k-points): 27 s on 4 vCPUs (Intel Xeon).", "r²SCAN+SOC single point with band energies, 2 runs (18 atoms, 3×3×3 k-mesh): 6 s (bands at 11 k-points) and 7 s (with a search for the band edges over many further k-points) on 16 vCPUs (AMD EPYC).", "Together these used 15 vCPU-minutes."]}}